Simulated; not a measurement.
{"title": "Diffusion of Os through Al₃Sc, by Al vacancies", "series": ["Guests in Al₃Sc, on the Al site", "Os in intermetallic compounds, on a host atom's site"], "method": "Plane-wave PAW DFT in our DFT code, in a neutral periodic cell of the ideal crystal, of fixed size, at 0 K, with no zero-point energy or spin–orbit coupling. The learned potential PET-OMat-S 1.0 proposed starting structures, and gives none of the values. r²SCAN relaxed them with quicker settings: a 2×2×2 k-mesh, a smearing of 0.2 eV, coarser grids, larger cores for a host's late metals, and plane waves that fade out around 390 eV. r²SCAN's energies are single points at those structures, on a 6×6×6 mesh (interpolated from a coarser one) with that cutoff at 570 eV and a search for lower electronic and magnetic states, and are extrapolated from a smearing of 0.1 eV to none. PBEsol, RPBE and optB86b-vdW gave single points on the coarse mesh, with spin only where r²SCAN has moments and with those structures stretched to each one's own lattice, and take r²SCAN's correction for the mesh.", "search": "The potential found 13 forms and tried 80 paths between them. r²SCAN then made 25 relaxations, screened the saddles that could matter by single points, and made 15 climbing-image elastic bands, from bent starts. No saddle's vibrations were calculated. The search allows one vacancy, within 5.3 Å of the guest, and at most one host atom on a wrong site, so it leaves out clusters of vacancies. This is diffusion through the perfect lattice, while in a real film grain boundaries are often much faster.", "definitions": "The migration barrier is the highest saddle of the lowest path found on which the guest can travel without end, over the defect's lowest form. The pair has to travel as a whole, so the vacancy must also get round the guest, or leave it and come back. A binding energy is positive where the two attract. The activation energies are the highest saddle over the lone guest on its site, with and without the cost of making the vacancy, and hold at low temperature while few guests are paired. But where a vacancy costs less than the binding energy, most guests on these sites are paired in equilibrium, so the one with equilibrium vacancies counts from the pair, and equals the migration barrier. Clusters aren't allowed for. A guest that prefers another sort of site has to pay that difference too. A removed host atom goes to a reservoir at either of two limits. Each is where the host meets that pure element (face-centred cubic Al; hexagonal close-packed Sc) or, if that comes first, where the other element's vacancies cost nothing. Each method has its own limits, which are named as in r²SCAN. These are outer bounds, which ignore antisites, the host's other compounds and any that the guest would form. A relaxation volume is by how much the defect would swell a free crystal, and directions are on the conventional cell's three axes.", "known_errors": "Against measurements, the main method's activation energies with equilibrium vacancies, taken at a pure element's chemical potential or midway between the two and not at these records' narrower limits, were 51% off on average (2.25 eV, and at worst 101% too high, for Mo in MoSi₂) for 10 cases in TiC, ZrC, NbC, NiAl, MoSi₂, TiSi₂, CoSi₂ and TiN, and 9 were too high. That misses our mark for the values. The other functionals erred alike. The cell's size and the search's limits explain a part. The rest, which wasn't tested, is probably that real samples are off stoichiometry, and diffuse by clusters of defects or along boundaries. So diffusion in a real film may be many decades faster. The barrier wasn't checked apart from the other terms. In tests, a final mesh 1.6 times as dense moved 9 barriers by 0.01 eV on average (0.4% of their size, and 0.03 eV at most), and 21 vacancies' formation energies by 0.03 eV on average (1.4% of their size, and 0.13 eV at most). Cells of twice the size moved 14 barriers by 0.09 eV on average (3.0% of their size, and 0.39 eV at most), and 12 vacancies' formation energies by 0.07 eV on average (2.3% of their size, and 0.29 eV at most). VASP in our DFT code's place moved 7 barriers by 0.01 eV on average (0.3% of their size, and 0.02 eV at most), and 4 vacancies' formation energies by 0.01 eV on average (0.3% of their size, and 0.02 eV at most). The search can miss a lower path or form. Of 53 routes that a test searched again, twice as hard and with other potentials, 4 ended with a saddle or a resting form over 0.1 eV lower, and 2 with one that much higher, by up to 23% of the barrier. Binding energies are less sure in proportion. The denser mesh moved 7 of them by 0.03 eV on average (9% of their size, and 0.06 eV at most), and the larger cells moved 10 by 0.04 eV (10%, and 0.14 eV at most).", "host": {"name": "Al₃Sc", "structure": "Cu₃Au type", "space_group": "Pm-3m (221)", "r²SCAN lattice constants, Å": [4.087, 4.087, 4.087], "r²SCAN bulk modulus, GPa": 94, "supercell": "108 sites, at least 12.26 Å from their images", "formation energy, eV per atom": {"r²SCAN": -0.49, "PBEsol": -0.47, "RPBE": -0.44, "optB86b-vdW": -0.48}, "r²SCAN mean Bader charges, e": {"Al": -0.42, "Sc": 1.26}, "r²SCAN chemical potentials, in eV from the pure elements'": {"Al-rich": {"Al": 0.0, "Sc": -1.97}, "Sc-rich": {"Al": -0.66, "Sc": 0.0}}}, "values": {"migration barrier, eV": {"r²SCAN": 2.38, "PBEsol": 2.33, "RPBE": 2.13, "optB86b-vdW": 2.21}, "vacancy's formation energy, eV": {"against pure Al": {"r²SCAN": 1.51, "PBEsol": 1.57, "RPBE": 1.35, "optB86b-vdW": 1.45}, "Al-rich": {"r²SCAN": 1.51, "PBEsol": 1.57, "RPBE": 1.35, "optB86b-vdW": 1.45}, "Sc-rich": {"r²SCAN": 0.86, "PBEsol": 0.94, "RPBE": 0.76, "optB86b-vdW": 0.81}}, "activation energy with equilibrium vacancies, eV": {"Al-rich": {"r²SCAN": 3.86, "PBEsol": 3.87, "RPBE": 3.45, "optB86b-vdW": 3.65}, "Sc-rich": {"r²SCAN": 3.21, "PBEsol": 3.24, "RPBE": 2.87, "optB86b-vdW": 3.01}}, "binding energy of the lowest pair, eV": {"r²SCAN": 0.04, "PBEsol": 0.03, "RPBE": 0.03, "optB86b-vdW": 0.01}, "activation energy at a fixed concentration of vacancies, eV": {"r²SCAN": 2.35, "PBEsol": 2.3, "RPBE": 2.1, "optB86b-vdW": 2.2}, "r²SCAN binding energy of a pair 5.01 Å apart, partly with the quicker settings, eV": -0.09, "the path's highest hop that moves the guest": {"in which": "the guest moves 1.85 Å", "its top over the lowest pair, eV": {"r²SCAN": 2.38, "PBEsol": 2.33, "RPBE": 2.13, "optB86b-vdW": 2.21}}, "directions": "That barrier is for travel in all three dimensions.", "agreement": "r²SCAN, PBEsol, RPBE and optB86b-vdW put the migration barrier from 2.13 to 2.38 eV, a spread of 11% of r²SCAN's value."}, "rates": {"about": "Each is log₁₀ of a rate in s⁻¹, as ν exp(−E/kT) with that functional's energy. ν is 3.8 THz, the frequency in a sine-shaped well of the limiting hop's r²SCAN height, length and mass. That leaves out the entropy and the number of equivalent hops, which can add two or more decades, and an error of 0.1 eV is 0.75 decades at 400 °C.", "one pair's passages over the highest saddle": {"100 °C": {"r²SCAN": -19.6, "PBEsol": -18.9, "RPBE": -16.2, "optB86b-vdW": -17.2}, "400 °C": {"r²SCAN": -5.3, "PBEsol": -4.8, "RPBE": -3.4, "optB86b-vdW": -4.0}, "800 °C": {"r²SCAN": 1.4, "PBEsol": 1.6, "RPBE": 2.6, "optB86b-vdW": 2.2}}}, "the lowest form, in r²SCAN": {"form": "The guest is on a site of Al, 0.07 Å from its centre. Empty site: Al (4.0 Å from the guest).", "guest's nearest atoms' distances, Å": {"Al": [2.73, 2.73, 2.76, 2.76, 2.76, 2.76, 2.79, 2.79], "Sc": [2.85, 2.85, 2.97, 2.97]}, "guest's Bader charge, e": -3.75, "guest's Bader volume, Å³": 33.4, "guest's moment, μB": 0.0, "relaxation volume, Å³": -4.6, "atoms around the guest (x y z from it, Å)": "Al 1.88 0.00 -1.98; Al 1.88 0.00 1.98; Al -0.07 1.95 -1.96; Al -0.07 -1.95 1.96; Al -0.07 -1.95 -1.96; Al -0.07 1.95 1.96; Al -2.00 0.00 -1.94; Al -2.00 0.00 1.94; Sc 1.98 2.06 0.00; Sc 1.98 -2.06 0.00; Sc -2.14 -2.06 0.00; Sc -2.15 2.06 0.00"}, "the highest saddle, in r²SCAN": {"on a hop in which": "the guest moves 1.85 Å", "guest's nearest atoms' distances, Å": {"Al": [2.45, 2.46, 2.49, 2.67], "Sc": [2.86, 2.86, 3.18, 3.19]}, "guest's Bader charge, e": -3.45, "guest's Bader volume, Å³": 36.8, "guest's moment, μB": 0.0, "relaxation volume, Å³": -0.6, "atoms around the guest (x y z from it, Å)": "Al 2.24 0.22 0.99; Al -2.24 0.22 0.99; Al 0.00 2.31 0.94; Al 0.00 0.16 2.67; Sc 1.99 -1.79 -1.02; Sc -1.99 -1.79 -1.02; Sc 2.02 2.22 -1.07; Sc -2.03 2.22 -1.07"}, "path": {"about": "Energies here are r²SCAN's with the quicker settings, over form A, which is the lowest with the final ones. These hops can be repeated without end, and each round advances the guest by 2.36 Å along [1 -1 -1] on average.", "forms": {"A": {"energy, eV": 0.0, "form": "The guest is on a site of Al, 0.07 Å from its centre. Empty site: Al (4.0 Å from the guest)."}, "B": {"energy, eV": 0.12, "form": "The guest is on a site of Al, 0.02 Å from its centre. Empty site: Al (5.0 Å from the guest)."}, "C": {"energy, eV": 0.51, "form": "The guest is on a site of Al, 0.1 Å from its centre. Empty site: Al (3.0 Å from the guest)."}, "D": {"energy, eV": 2.24, "form": "The guest lies off the sites, 1.77 Å from the nearest. Empty sites: Al (1.8 Å from the guest), Al (1.8 Å from the guest)."}}, "hops": [{"from": "A", "to": "B", "in which": "an atom of Al moves 2.82 Å", "top, eV": 1.04}, {"from": "B", "to": "C", "in which": "an atom of Al moves 2.92 Å", "top, eV": 1.52}, {"from": "C", "to": "D", "in which": "the guest moves 1.85 Å", "top, eV": 2.44}, {"from": "D", "to": "C", "in which": "the guest moves 1.85 Å", "top, eV": 2.44}, {"from": "C", "to": "C", "in which": "an atom of Al moves 2.49 Å", "top, eV": 0.97}, {"from": "C", "to": "B", "in which": "an atom of Al moves 2.92 Å", "top, eV": 1.52}, {"from": "B", "to": "A", "in which": "an atom of Al moves 2.82 Å", "top, eV": 1.04}]}, "run_times": ["r²SCAN relaxation of the perfect supercell, in our DFT code (108 atoms): 33 s on 16 vCPUs (AMD EPYC).", "r²SCAN single points at the full cutoff, on the fine mesh with a search for lower electronic states, and on the coarse mesh, in our DFT code, 2 runs (107 to 108 atoms): 739 to 932 s each on 16 vCPUs (AMD EPYC, Intel Xeon).", "single points in PBEsol, RPBE, optB86b-vdW, in our DFT code, 2 runs (107 to 108 atoms): 122 to 152 s each on 8 vCPUs (AMD EPYC).", "relaxations of a reference crystal or molecule in each functional, in our DFT code, 8 runs (1 to 4 atoms): 6 to 34 s each on 8 vCPUs (AMD EPYC).", "a search for forms and paths with the learned potential PET-OMat-S 1.0, which only proposes structures (107 atoms): 653 s on 8 vCPUs (Intel Xeon).", "a stretch of the search for the lowest path, which is many r²SCAN relaxations and elastic bands, in our DFT code (107 atoms): 266 s on one H100.", "r²SCAN single points at the full cutoff, on the fine mesh with a search for lower electronic states, and on the coarse mesh, in our DFT code, 3 runs (107 to 108 atoms): 31 to 33 s each on one H100.", "single points in PBEsol, RPBE, optB86b-vdW, in our DFT code, 2 runs (107 to 108 atoms): 10 to 17 s each on one H100.", "a search for single sites' forms with the learned potential PET-OMat-S 1.0, which only proposes structures, 2 runs (107 to 108 atoms): 39 to 114 s each on 4 vCPUs (AMD EPYC, Intel Xeon).", "r²SCAN relaxations of one site, in our DFT code, 2 runs (107 to 108 atoms): 89 to 338 s each on 8 vCPUs (AMD EPYC, Intel Xeon Platinum 8488C)."]}